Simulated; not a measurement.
{"formula": "NH4SCN", "space_group": "P2_1/c", "property": "spin–orbit splittings at the band edges", "method": {"name": "r²SCAN with spin–orbit coupling", "program": "dft", "known_error": "In our tests on 11 semiconductors with no atom heavier than tellurium, r²SCAN's split-off energies were typically 5% under the measured ones (in Carrier and Wei, arXiv:cond-mat/0403409), while its gaps are usually too narrow, and its spin splittings have had only one test against measurement (Sakano et al., arXiv:1205.3005)."}, "notes": ["The bands, and so the gap, were made self-consistent with spin–orbit coupling, with no atom moved.", "The crystal has an inversion, which with time reversal keeps every level twofold, so no band's spins are split.", "Coordinates of k are in the reciprocal axes of the conventional cell.", "The remaining notes are on the crystal's structure and ground state.", "A real form can lie above another if it is made at high pressure or temperature. DFT can also misrank two forms, as r²SCAN puts rutile above anatase, and hcp Co above bcc.", "In a crystal of molecules, the gap in r²SCAN+rVV10 was typically 35 to 45% narrower than by G₀W₀ in our tests."], "structure": {"cell": {"a": 4.028, "b": 6.985, "c": 13.074, "beta": 96.66}, "sites": [["C", "4e", 0.069, 0.1694, 0.1136], ["H", "4e", 0.3094, 0.5344, 0.0877], ["H", "4e", 0.3147, 0.736, 0.6292], ["H", "4e", 0.3795, 0.1125, 0.326], ["H", "4e", 0.4027, 0.1896, 0.4487], ["N", "4e", 0.1337, 0.2106, 0.5558], ["N", "4e", 0.4594, 0.6508, 0.1102], ["S", "4e", 0.0214, 0.505, 0.3056]], "relaxed_in": "r²SCAN+rVV10", "starting_structure": "a measured one from the Crystallography Open Database"}, "values": {"r²SCAN_gap_without_the_coupling_eV": 4.67, "r²SCAN_gap_with_the_coupling_eV": 4.66, "valence_top_at": "near k = (0, 0.08, 0)", "conduction_bottom_at": "near k = (0, 0.46, 0)", "valence_spin_splitting_meV": 0, "valence_spin_splitting_coefficient_α_eV_Å": 0, "conduction_spin_splitting_meV": 0, "conduction_spin_splitting_coefficient_α_eV_Å": 0}, "ground_state": {"method": "r²SCAN+rVV10", "program": "dft", "energy_above_hull_meV_per_atom": 55, "magnetic_order": "none"}, "notes_on_the_results": {"notes": ["Without the coupling, neither edge is a threefold level that lies clear of the other bands, so no split-off energy is given.", "The remaining notes are on the crystal's structure and ground state.", "Another structure of this formula, a measured one (COD 8103728) in space group Pnma, made of separate CH₄N₂S molecules, lies 35 meV per atom below the crystal."]}, "run_times": {"this_property": ["r²SCAN single point (32 atoms, 30 k-points): 13 s on 4 vCPUs (Intel Xeon).", "r²SCAN single point (32 atoms, 112 k-points): 14 s on 16 vCPUs (Intel Xeon).", "r²SCAN single point with band energies, 3 runs (32 atoms, 30 k-points): from 5 s (bands at 10 k-points) to 16 s (bands at 84 k-points) on 16 vCPUs (Intel Xeon), summing to 32 s.", "r²SCAN+SOC single point with band energies (32 atoms, 30 k-points, with a search for the band edges over many further k-points): 21 s on 16 vCPUs (Intel Xeon).", "Together these used 19 vCPU-minutes."]}}